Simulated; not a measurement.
{"formula": "C10H10CuN2O4", "space_group": "P-1", "property": "magnetic ordering temperature, exchange couplings and magnons", "method": {"name": "r²SCAN+rVV10 fit to collinear orders' energies, with a classical Monte Carlo", "program": "The DFT code and UppASD 6.0.2", "known_error": "Our tests had too few crystals with such spins to give its error."}, "notes": ["The couplings are from the energies of collinear orders, with the relaxed crystal held. 11 runs were made, in cells of up to 108 atoms. The k-meshes have 12 to 18 points.", "This fit gave KCuF₃ five times its measured temperature, so with spins on Cu its temperatures may be far too high.", "The Curie–Weiss temperature is much rougher than an ordering temperature, and can have the wrong sign where couplings compete.", "A coupling's neighbours are the number of such pairs that an atom of its first site has, on average.", "With the same couplings, quantum spins S would have mean-field and Curie–Weiss temperatures (S + 1)/S times as large as these classical ones.", "The remaining notes are on the crystal's structure and ground state.", "r²SCAN binds monovalent Cu in oxides too weakly against divalent Cu and the metal, by about 0.1 eV for each Cu atom in our test against measurement. So it makes Cu₂O unstable against CuO and Cu, though the real one is stable.", "Without a U, the gap in r²SCAN+rVV10 of a compound with moments on an open d shell can be several times too narrow.", "r²SCAN+rVV10 can choose the wrong magnetic order, or give one to a crystal that really has none."], "values": {"neel_temperature_K": null, "mean_field_temperature_K": null, "curie_weiss_temperature_K": -96, "model_keeps_the_order": true, "magnon_bandwidth_meV": null, "mean_spins_with_what_they_induce_μB": {"Cu": 1.0}, "chief_couplings": [{"pair": "Cu–Cu", "distance_Å": 2.52, "neighbours": 1, "spins": "opposed", "J_meV": -24.9}]}, "structure": {"cell": {"a": 7.53, "b": 8.124, "c": 9.606, "alpha": 98.5, "beta": 111.82, "gamma": 92.07}, "sites": [["N", "2i", 0.1221, 0.1378, 0.2233], ["N", "2i", 0.2711, 0.4966, 0.8495], ["H", "2i", 0.0979, 0.7065, 0.0969], ["H", "2i", 0.1097, 0.4735, 0.3558], ["H", "2i", 0.163, 0.8667, 0.9128], ["H", "2i", 0.2653, 0.5062, 0.5484], ["H", "2i", 0.3437, 0.576, 0.4094], ["H", "2i", 0.4123, 0.1556, 0.3508], ["H", "2i", 0.3669, 0.8522, 0.2484], ["H", "2i", 0.4401, 0.8204, 0.0888], ["H", "2i", 0.4612, 0.6656, 0.2053], ["H", "2i", 0.5051, 0.3157, 0.1798], ["Cu", "2i", 0.0363, 0.0404, 0.3909], ["C", "2i", 0.018, 0.8236, 0.8978], ["C", "2i", 0.0172, 0.266, 1.0019], ["C", "2i", 0.142, 0.7243, 0.4649], ["C", "2i", 0.2078, 0.3173, 0.0296], ["C", "2i", 0.2234, 0.5601, 0.4449], ["C", "2i", 0.2457, 0.4141, 0.9298], ["C", "2i", 0.3047, 0.1874, 0.2492], ["C", "2i", 0.3303, 0.1258, 0.6904], ["C", "2i", 0.3559, 0.2768, 0.1554], ["C", "2i", 0.4709, 0.7997, 0.2045], ["O", "2i", 0.0822, 0.754, 0.5716], ["O", "2i", 0.1366, 0.8207, 0.3712], ["O", "2i", 0.2232, 0.0616, 0.7472], ["O", "2i", 0.2854, 0.1336, 0.5514]], "relaxed_in": "r²SCAN+rVV10", "starting_structure": "a measured one from the Crystallography Open Database"}, "ground_state": {"method": "r²SCAN+rVV10", "program": "dft", "energy_above_hull_meV_per_atom": 233, "magnetic_order": "antiferromagnetic"}, "notes_on_the_results": {"notes": ["They are fitted to E = −Σ J e·e over pairs of unit vectors, so a positive J favours parallel spins. There are 4 couplings, out to 7.5 Å, which take in those of longer bonds. Of the couplings, 3 are too small to tell from none, and taken as none. The fit misses the energies by 0.01 meV per spin, where those energies span 25 meV per spin.", "All of one atom's couplings add up to: Cu +24.9 meV. In such a sum each counts as positive where it favours this order. In the model, parallel spins lie 25 meV per spin above this order, with the structure held.", "In the model this order is stable against every small turn, so no spiral, canting or other order lies lower.", "In a classical Monte Carlo (UppASD) it is disordered even at a twenty-fifth of the 96 K of mean field, so no ordering temperature or magnons are given. Its couplings of over a twentieth of the strongest join the spins only into small groups.", "The remaining notes are on the crystal's structure and ground state.", "Its volume ends 8% smaller than in the measured structure from which it began. The calculation leaves out thermal and zero-point expansion."]}, "run_times": {"this_property": ["r²SCAN+rVV10 single point, 11 runs (spin-polarised): from 11 s (54 atoms, 18 k-points) to 34 s (108 atoms, 12 k-points) on 16 vCPUs (Intel Xeon), summing to 4.3 min.", "UppASD, classical Heisenberg Monte Carlo temperature scan with the model's ground state and spin waves (2 spins and 1 coupling per cell, supercells of some thousands of spins): 6 s on 16 vCPUs (Intel Xeon).", "Together these used 71 vCPU-minutes."]}}